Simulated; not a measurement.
{"formula": "HfMoIr6", "space_group": "P4/mmm", "property": "plasma frequency and Fermi velocity", "method": {"name": "r²SCAN", "program": "The DFT code and BoltzTraP2 26.3.1", "known_error": "In our tests on 28 metals, its plasma frequencies missed the measured ones by 13% in the median and were mostly too high, most of all in the magnets Fe and FeSn, at 1.7 and 2.6 times the measured."}, "notes": ["BoltzTraP2 interpolated the bands from 2795 irreducible k-points. The sums over the Fermi surface are at 300 K, without spin–orbit coupling. The plasma frequency is Drude's, unscreened. All electrons are taken to have one mean free path λ, which isn't calculated. Correlations that make electrons heavier are left out."], "structure": {"cell": {"a": 5.529, "c": 3.89}, "sites": [["Hf", "1a", 0, 0, 0], ["Mo", "1c", 0.5, 0.5, 0], ["Ir", "2f", 0, 0.5, 0], ["Ir", "4k", 0.2577, 0.2577, 0.5]], "relaxed_in": "r²SCAN", "starting_structure": "a calculated one from the Alexandria database"}, "values": {"plasma_frequency_eV": 5.12, "rms_fermi_velocity_1e5_m_per_s": 6.73, "resistivity_times_mean_free_path_1e-16_ohm_m2": 13.7, "lowest_plasma_frequency_eV": 5.11, "highest_plasma_frequency_eV": 5.14, "resistivity_times_mean_free_path_along_best_axis_1e-16_ohm_m2": 13.6, "resistivity_times_mean_free_path_along_worst_axis_1e-16_ohm_m2": 13.9}, "ground_state": {"method": "r²SCAN", "program": "dft", "energy_above_hull_meV_per_atom": 0, "magnetic_order": "none"}, "notes_on_the_results": {"notes": ["The plasma frequency is 5.11 eV in the ab plane and 5.14 along c, with a root mean square of 5.12. On their own k-mesh, these sums have 0.33 states per eV and atom at the Fermi level.", "The resistivity times λ is 13.6 × 10⁻¹⁶ Ω m² in the ab plane and 13.9 along c, with a harmonic mean of 13.7."]}, "run_times": {"this_property": ["r²SCAN single point with band energies, 2 runs (8 atoms, 350 k-points): 18 s (bands at 180 k-points) and 22 s (bands at 70 k-points) on 4 vCPUs (AMD EPYC).", "r²SCAN single point with band energies, 9 runs (8 atoms, 350 k-points): from 8 s (bands at 420 k-points) to 20 s (bands at 1,080 k-points) on 16 vCPUs (AMD EPYC), summing to 2.0 min.", "BoltzTraP2, band interpolation and Boltzmann transport, 5 runs (8 atoms): from 6 s (8 bands, 70 irreducible k-points) to 71 s (8 bands, 2,795 irreducible k-points) on 4 vCPUs (AMD EPYC), summing to 1.9 min.", "Together these used 42 vCPU-minutes."]}}